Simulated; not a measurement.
{"formula": "UO2(OH)2", "space_group": "Pbca", "property": "band gap", "method": {"name": "HSE06, without phonons or spin–orbit coupling, but for the values that name the coupling", "program": "dft"}, "notes": ["HSE06's band edges were sought on its k-mesh, at points where the ground state's bands lie at or near their edges, and where its own levels pointed to a narrower gap. So a place that symmetry doesn't fix is usually taken from those bands, and is only rough.", "The change that spin–orbit coupling makes to the gap is from HSE06 made self-consistent with it.", "Coordinates of k are in the reciprocal axes of the conventional cell."], "caution": "The crystal's structure or ground state is in some doubt; see the notes after the results.", "values": {"band_gap_eV": 4.73, "gap_type": "indirect, but nearly direct", "valence_top_at": "near k = (0.13, 0, 0)", "conduction_bottom_at": "Γ", "least_direct_gap_eV": 4.74, "least_direct_gap_at": "Γ", "band_gap_with_spin_orbit_eV": 4.26, "gap_type_with_spin_orbit": "indirect", "least_direct_gap_with_spin_orbit_eV": 4.32}, "structure": {"cell": {"a": 5.631, "b": 6.169, "c": 9.836}, "sites": [["U", "4a", 0, 0, 0], ["O", "8c", 0.146, 0.036, 0.1615], ["O", "8c", 0.1823, 0.1986, 0.4189], ["H", "8c", 0.1534, 0.1634, 0.323]], "relaxed_in": "r²SCAN+rVV10", "starting_structure": "a calculated one from the Materials Project"}, "ground_state": {"method": "r²SCAN+rVV10", "program": "dft", "energy_above_hull_meV_per_atom": 13, "band_gap_eV": 2.92, "band_gap_with_spin_orbit_eV": 2.43, "magnetic_order": "none"}, "notes_on_the_results": {"notes": ["At their nearest, the two edges' k-points lie 0.15 Å⁻¹ apart.", "A uranyl group also absorbs light from about 2.5 eV (Skrodzki et al., 2018, Sci. Rep. 8, 11629), by an excitation within the group, which a band gap leaves out.", "The remaining notes are on the crystal's structure and ground state.", "The crystal lies 13 meV per atom above another structure of this formula, one from the Materials Project in space group Cmce."]}, "run_times": {"this_property": ["HSE06 single point with band energies, 2 runs (28 atoms, bands at 2 k-points): 65 s (18 k-points) and 1.9 min (32 k-points) on 16 vCPUs (AMD EPYC).", "HSE06+SOC single point with band energies (28 atoms, 18 k-points, bands at 2 k-points): 6.6 min on 32 vCPUs (AMD EPYC).", "Together these used 4.3 vCPU-hours."]}}